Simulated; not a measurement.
{"formula": "TiCoIr6", "space_group": "P4/mmm", "property": "electric field gradients and quadrupole couplings", "method": {"name": "r²SCAN", "program": "dft", "known_error": "These runs use the DFT code's usual PAW data, as the ground state did."}, "notes": ["The gradients are for atoms at rest. Vzz is the tensor's principal value of largest size. A coupling is the size of eQVzz/h, for the isotope's tabulated quadrupole moment Q (Stone, IAEA, INDC(NDS)-0833, 2021). A site's number counts its element's sites in the structure's order.", "Spin–orbit coupling is left out, which can move the gradients at and beside Ir. In our tests it moved some heavy elements' by next to nothing, and Bi's in Bi₂Se₃ by over half.", "The gradients are those of the magnetic state, whose order, uneven filling of the orbitals or slight distortion can give a site a gradient or an asymmetry that the structure's symmetry forbids. Where it makes a site's atoms differ, the largest is given. An NQR line leaves out the hyperfine field of that order, which would split it.", "The remaining notes are on the crystal's structure and ground state.", "r²SCAN puts the magnetic metals Cr, Fe and Co too low in energy beside many of their compounds, so one that has been made can seem unstable, most of all where that element is among its competing phases.", "r²SCAN can give a metal moments that are too large, or that the real one lacks, and can choose the wrong order."], "caution": "Some of these results are doubtful; see the notes after them.", "structure": {"cell": {"a": 5.401, "c": 3.825}, "sites": [["Ti", "1a", 0, 0, 0], ["Co", "1c", 0.5, 0.5, 0], ["Ir", "2f", 0, 0.5, 0], ["Ir", "4k", 0.2547, 0.2547, 0.5]], "relaxed_in": "r²SCAN", "starting_structure": "a calculated one from the Alexandria database"}, "values": {"sites": {"Ti": {"Vzz_1e21_V_per_m2": -0.23, "asymmetry": 0.0, "isotope": "49Ti", "quadrupole_coupling_size_MHz": 1.39, "highest_NQR_line_MHz": 0.297}, "Co": {"Vzz_1e21_V_per_m2": -0.15, "asymmetry": 0.0, "isotope": "59Co", "quadrupole_coupling_size_MHz": 1.54, "highest_NQR_line_MHz": 0.329}, "Ir1": {"Vzz_1e21_V_per_m2": -8.92, "asymmetry": 0.31, "Vzz_axis": "along c", "isotope": "191Ir", "quadrupole_coupling_size_MHz": 176, "highest_NQR_line_MHz": 89.4}, "Ir2": {"Vzz_1e21_V_per_m2": -5.36, "asymmetry": 0.44, "Vzz_axis": "at right angles to c", "isotope": "191Ir", "quadrupole_coupling_size_MHz": 106, "highest_NQR_line_MHz": 54.6}}}, "ground_state": {"method": "r²SCAN", "program": "dft", "energy_above_hull_meV_per_atom": 53, "magnetic_order": "antiferromagnetic"}, "notes_on_the_results": {"notes": ["By Löwdin's projections in the DFT code, Ir1's d orbitals hold 7.92 electrons, and dxy + dx²−y² − (dxz + dyz)/2 − dz² is +0.07, with z along the axis of Vzz; Ir2's d orbitals hold 7.93 electrons, and dxy + dx²−y² − (dxz + dyz)/2 − dz² is +0.09, with z along the axis of Vzz. These counts move charge from anions to cations, so they compare only between sites with like neighbours, and to about 0.03 electron. A positive imbalance makes Vzz more positive, but uneven p orbitals, which aren't counted, often outweigh it.", "The gradient at Ir1 and Ir2 is less sure than the known error says.", "At Ti and Co, a coarser mesh of k-points may change the gradient by up to a quarter, or by 0.04 × 10²¹ V/m² where it is small."]}, "run_times": {"this_property": ["r²SCAN single point with electric field gradients (16 atoms, 864 k-points, spin-polarised): 2.8 min on 16 vCPUs (Intel Xeon).", "r²SCAN single point with electric field gradients on a coarser k-mesh as a check (16 atoms, 8×8×8 k-mesh, spin-polarised): 3.2 min on 4 vCPUs (Intel Xeon).", "r²SCAN single point (16 atoms, 8×8×8 k-mesh, spin-polarised): 31 s on 16 vCPUs (AMD EPYC).", "Together these used 66 vCPU-minutes."]}}